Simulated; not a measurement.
{"formula": "MnSiF6·6H2O", "space_group": "P-3", "property": "band gap", "method": {"name": "HSE06, without phonons or spin–orbit coupling", "program": "dft"}, "notes": ["Excitations within a partly filled d shell can absorb light far below this gap.", "The remaining notes are on the crystal's structure and ground state.", "r²SCAN+U+rVV10 can choose the wrong magnetic order, or give one to a crystal that really has none."], "caution": "The crystal's structure or ground state is in some doubt; see the notes after the results.", "values": {"band_gap_eV": 5.26, "gap_type": "direct", "valence_top_at": "Γ", "conduction_bottom_at": "Γ", "least_direct_gap_eV": 5.26, "sizes_of_the_largest_moments_within_atomic_spheres_μB": {"Mn": 4.32}}, "structure": {"cell": {"a": 9.467, "c": 9.732}, "sites": [["Mn", "1a", 0, 0, 0], ["Mn", "2d", "1/3", "2/3", 0.3153], ["H", "6g", 0.0224, 0.1919, 0.7751], ["H", "6g", 0.0166, 0.5201, 0.2104], ["H", "6g", 0.1363, 0.6185, 0.0904], ["H", "6g", 0.1375, 0.3116, 0.8881], ["H", "6g", 0.1988, 0.8442, 0.4372], ["H", "6g", 0.1665, 0.4817, 0.5449], ["Si", "1b", 0, 0, 0.5], ["Si", "2d", "1/3", "2/3", 0.8183], ["O", "6g", 0.0397, 0.2063, 0.8737], ["O", "6g", 0.1274, 0.5643, 0.1771], ["O", "6g", 0.1703, 0.4631, 0.4471], ["F", "6g", 0.0266, 0.8684, 0.3998], ["F", "6g", 0.1741, 0.5381, 0.7175], ["F", "6g", 0.2052, 0.6982, 0.918]], "relaxed_in": "r²SCAN+U+rVV10 (U = 1.7 eV on Mn)", "starting_structure": "a measured one from the Crystallography Open Database"}, "ground_state": {"method": "r²SCAN+U+rVV10", "program": "dft", "energy_above_hull_meV_per_atom": 0, "band_gap_eV": 4.02, "magnetic_order": "ferromagnetic", "kind_of_order_is_decided_in_this_method": false}, "notes_on_the_results": {"notes": ["Both edges belong to the majority spin.", "The remaining notes are on the crystal's structure and ground state.", "Its volume ends 5% smaller than in the measured structure from which it began. The calculation leaves out thermal and zero-point expansion.", "The magnetic order is undecided, since the lowest states are too close to rank with confidence.", "The gap depends on the order: in r²SCAN+U+rVV10 and on the same k-points, another state, with a net moment of 1.7 μB per formula unit, has a gap that is 0.05 eV wider."], "on_the_method": {"known_error": "We have no test on such salts of divalent manganese, and in our tests on ten ionic halides without moments, to which it gave 4 to 6 eV, HSE06 was 1.1 to 2.6 eV narrower than the measured band gap."}}, "run_times": {"this_property": ["HSE06 single point with band energies (78 atoms, 9 k-points, bands at 3 k-points, spin-polarised): 86 s on 32 vCPUs (Intel Xeon)."]}}